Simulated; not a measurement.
{"fragment": "RhO(EtCp)", "formula": "RhC7H9O", "abbreviations": {"EtCp": "ethylcyclopentadienyl, C7H9"}, "face": "Rh(211)", "about": "Part of a network of reactions for the thermal atomic layer deposition of Rh on itself. The slab was cut from the crystal at rev-vdW-DF2's lattice (a = 3.811 Å), and is 8.4 Å thick, with its lowest 50% of atoms held. It has (111) terraces three atoms wide, between (100) steps. In rev-vdW-DF2's tests of this slab with Cl, CO and an adatom, a finer k-mesh than the energies' moved an energy of adsorption by up to 0.02 eV (1.3%), a wider cell (where the site was the same) by 0.006 eV (0.4%), and more held layers by 0.03 eV (1.7%), where the percentages are of those energies' mean size. The clean slab has no moment in rev-vdW-DF2, but r²SCAN+rVV10 has a magnetic state that is 2 meV an atom lower, which isn't used.", "method": "Plane-wave PAW DFT. rev-vdW-DF2 made the structures and vibrations, from starts that learned potentials proposed, and r²SCAN+rVV10, optB88-vdW and RPBE are single points on those structures. optB88-vdW is close kin to rev-vdW-DF2, so their agreement shows little, and RPBE has no dispersion, so it binds large fragments too weakly. A star marks what is adsorbed. Each fragment is alone in its cell on a clean face, where a film that grows is crowded and rough. Energies are electronic, with no zero-point energy unless they say so. The slab is Rh72, with its lowest 36 atoms held, in a cell of 1.07 nm² by 25 Å, with a dipole correction. Its k-mesh is 2×2 shifted for structures and 3×3 for energies, which are extrapolated from a Gaussian smearing of 0.2 eV. Each energy had a search for lower electronic states. rev-vdW-DF2's also tested for a magnet, and the other methods have spin only where it found one. Free molecules and solids were relaxed in rev-vdW-DF2 too, in cells and meshes of their own, and each method has one cutoff for them and the slab. Atoms count as bonded within 1.22 times the sum of their covalent radii plus 0.1 Å, and hollows of different stacking aren't told apart. Wavenumbers are with the slab held still, so by the reduced mass the stretch of a bond to one of its atoms is too low, by up to about half where that atom is much the lighter.", "search": "The learned potential PET-MAD relaxed 112 starts, which were made by docking it at random sites. It then tried 96 changes to the lowest. Another learned potential relaxed 144 more starts. DFT relaxed 4 of the proposed structures. Its state came from none of those searches' starts, but from a second search or a saddle's descent.", "known_errors": ["Against 9 binding energies of H, O and small molecules on Ru, Rh and Ir, derived from measurements, the mean absolute error was 0.33 eV (29% of the mean size) in rev-vdW-DF2, 0.49 (43%) in r²SCAN+rVV10, 0.33 (29%) in optB88-vdW and 0.29 (25%) in RPBE. In rev-vdW-DF2, all of them were too strong. RPBE's error is mostly that of NH₃ and two alkanes, which it binds too weakly or not at all. In rev-vdW-DF2, 7 differences between them of over 0.2 eV (0.61 on average) were 25% off, and 100% had the right sign. So rev-vdW-DF2 missed our pass mark (0.2 eV and 25%, with differences under 50% off and 85% right in sign). Trends between faces are barely tested. No measured case had a halogen, a precursor or a large ligand, or was on Mo or a compound.", "In all 26 whole reactions that were checked against tabulated enthalpies (of metal halides, carbonyls and RuO₄), all four methods put the way from the gaseous precursor to the film too far uphill, by a mean 1.6 to 1.9 eV a molecule (47% to 57% of the mean size). Their spread doesn't show this error, and how it's shared among the steps is unknown.", "A random 75 early fragments were searched again, about three times as hard and from another seed. In rev-vdW-DF2 that found a state over 0.1 eV lower (3% of a mean formation energy) in 6 of them, by at most 0.8 eV. The larger ones among them had had about 50 to 65 starts on PET-MAD, where later ones have 112."], "first_starts_that_became_something_else_on_PET-MAD": {"RhO(cyclo[C(CH2CH3)CHCCHCH])* + H*": 1}, "formation_energy_eV": {"reaction": "Rh(solid) + 7 CH4(g) + H2O(g) → RhO(EtCp)* + 10.5 H2(g)", "rev-vdW-DF2": 4.8, "r²SCAN+rVV10": 5.3, "optB88-vdW": 4.79, "RPBE": 7.63, "range": "2.84 eV, 50% of their mean size (0.51 eV without RPBE)", "signs": "agree"}, "in_rev-vdW-DF2": {"bonded": "Rh to 5 Rh; C to 1 Rh (×5); O to 2 Rh", "bonds_to_the_slab_Å": {"Rh1–Rh(s)": [2.59, 2.6, 2.61, 2.61, 2.61], "C9–Rh(s)": [2.21], "C10–Rh(s)": [2.15], "C12–Rh(s)": [2.17], "C14–Rh(s)": [2.15], "C16–Rh(s)": [2.2], "O18–Rh(s)": [2.0, 2.0]}, "own_bonds_Å": {"C2–C6": 1.53, "C6–C9": 1.51, "C9–C10": 1.44, "C10–C12": 1.49, "C12–C14": 1.49, "C9–C16": 1.47, "C14–C16": 1.43, "Rh1–O18": 1.99}, "bader_charge_e": -0.69, "bader_charges_e": {"Rh1": 0.27, "C2": 0.02, "C6": 0.07, "C9": -0.06, "C10": -0.1, "C12": -0.11, "C14": -0.09, "C16": -0.09, "O18": -0.78}, "work_function_eV": {"clean": 5.15, "with_it": 4.48}, "d_band_centre_of_the_bonded_atoms_when_clean_eV": -1.71, "largest_move_of_a_slab_atom_Å": 0.23, "wavenumbers_cm-1": "50 83 94 106 126 146 151 163 212 249 308 320 357 365 388 406 522 557 575 628 744 755 765 804 819 868 900 925 952 972 1018 1034 1043 1138 1168 1213 1235 1267 1316 1325 1354 1394 1408 1432 1437 2682 2879 2908 2936 2983 3011 3072 3080 3095", "poses_and_their_eV_above_it_on_the_structures_mesh": [["Rh to 5 Rh; C to 1 Rh (×5); O to 2 Rh", 0.0], ["Rh to 5 Rh; C to 1 Rh (×4); O to 2 Rh", 0.43], ["Rh to 5 Rh; C to 1 Rh (×4); O to 2 Rh", 0.44], ["Rh to 5 Rh; C to 1 Rh (×2); O to 2 Rh", 0.7]], "structure_Å": "Rh1 0.00 0.00 0.78; C2 5.51 4.84 2.55; H3 6.40 5.02 3.17; H4 5.82 4.87 1.50; H5 4.82 5.68 2.71; C6 4.87 3.50 2.89; H7 5.59 2.68 2.71; H8 4.63 3.47 3.98; C9 3.59 3.20 2.16; C10 3.07 1.88 1.89; H11 3.56 0.96 2.22; C12 1.60 1.95 1.66; H13 0.99 1.20 2.22; C14 1.24 3.38 1.89; H15 0.25 3.68 2.22; C16 2.45 4.12 2.13; H17 2.49 5.12 2.58; O18 -1.16 -1.42 1.55; Rh(s) 1.17 -0.75 -1.41; Rh(s) -0.97 1.00 -1.41; Rh(s) 1.44 1.77 -0.50; Rh(s) -2.40 -0.78 0.11; Rh(s) -0.29 -2.50 0.10; Rh(s) 3.90 2.60 0.04; Rh(s) 1.78 4.34 0.05"}, "notes_on_the_results": {"doubts": ["It is 0.43 eV higher in rev-vdW-DF2 in the lowest pose found with no bond past the usual limit."]}, "run_times": ["a search for a fragment's poses with the learned potential PET-MAD (90 atoms): 924 s on 16 vCPUs (AMD EPYC).", "relaxations with a learned potential, and not DFT (90 atoms): 35 s on one shared H100.", "rev-vdW-DF2 relaxation of a slab, 5 runs (72 to 90 atoms): 34 to 1,002 s each on 16 vCPUs (AMD EPYC, Intel Xeon).", "rev-vdW-DF2 single point on a slab, with a search for lower electronic states, 3 runs (72 to 90 atoms): 25 to 936 s each on 16 vCPUs (AMD EPYC, Intel Xeon).", "r²SCAN+rVV10 single point on a slab, with a search for lower electronic states, 2 runs (72 to 90 atoms): 122 to 519 s each on 16 vCPUs (AMD EPYC, Intel Xeon).", "optB88-vdW single point on a slab, with a search for lower electronic states, 2 runs (72 to 90 atoms): 38 to 49 s each on 16 vCPUs (AMD EPYC).", "RPBE single point on a slab, with a search for lower electronic states, 2 runs (72 to 90 atoms): 29 to 115 s each on 16 vCPUs (AMD EPYC, Intel Xeon).", "rev-vdW-DF2 force constants of an adsorbate by finite differences in the DFT code, 3 runs (90 atoms): 563 to 1,743 s each on 16 vCPUs (AMD EPYC, Intel Xeon)."]}